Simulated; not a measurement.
{"formula": "BaAg4Sn6", "space_group": "P-6m2", "property": "optical response and colour of a metal", "method": {"name": "r²SCAN", "program": "dft", "known_error": "In our tests on 21 metals, its reflectance near 633 nm missed the measured one by 4 percentage points in the median, but by 19 to 28 in copper, TiN and AuAl₂, and in an earlier test by 38 in VN."}, "notes": ["The spectrum is that of independent particles, without local fields or spin–orbit coupling. The free electrons' damping isn't calculated, but taken as 0.1 eV. The transitions between bands are smeared by 0.1 eV, and their lifetimes, which would smooth peaks and dips, are left out.", "A reflectance is a flat surface's at normal incidence, and the colour is that of its mirror reflection in daylight. They and ε are means over polarisations. The film is free-standing and has that mean ε, and the sunlight is AM1.5G. The sphere is far smaller than the wavelength, and a value for a range is a mean over photon energy.", "r²SCAN puts the filled d bands of Ag too high, so any transitions from them begin too low, in a true metal by some tenths of an eV.", "The lowest plasmon is taken as the first energy at which ε₁ rises through zero with an ε₂ under 2, or under 5 if that zero is sharp. The strongest peak of energy loss can lie far higher. Over 8 eV ε₁ often grazes zero, so the plasmon can be many eV wide, and another zero could have counted. Its energy hasn't been tested against measurement.", "The remaining notes are on the crystal's structure and ground state.", "r²SCAN puts grey tin, the reference for Sn, about 0.1 eV per atom too far below white tin, the metal (against the real difference in Mehl et al., arXiv:2010.07168). So a metal's formation energy can be about 0.1 eV too high for each Sn atom, as our fit to measured intermetallics also finds, with a wide scatter. That changes its energy above the hull only where elemental Sn is a competing phase."], "values": {"unscreened_plasma_energy_of_free_electrons_eV": 4.56, "least_unscreened_plasma_energy_over_polarisations_eV": 4.45, "polarisation_of_plasmon_and_onset": "none, as they are those of the mean ε", "lowest_plasmon_eV": 11.45, "interband_onset_eV": null, "reflectance_percent": {"450 nm": 70, "550 nm": 72, "633 nm": 73, "650 nm": 74}, "permittivity_at_633_nm": {"ε1": -17, "ε2": 20}, "interband_ε2": {"0.5 eV": 201, "0.75 eV": 91, "1 eV": 62, "1.25 eV": 39, "1.5 eV": 31, "2 eV": 20, "3 eV": 11, "5 eV": 3.4}, "plasmonic_quality_−ε1/ε2_at_633_nm": 0.86, "colour_CIELAB": {"L*": 88, "a*": 1, "b*": 2, "C*": 2}, "sunlight_absorbed_by_an_opaque_piece_percent": 24, "daylight_through_a_10_nm_film_percent": 21, "width_of_hyperbolic_range_eV": 0.0, "absorption_of_a_small_sphere_in_water_um2_per_um3": {"400 to 700 nm": 13, "700 to 1350 nm": 2.6}, "mean_interband_ε2_from_800_to_2500_nm": 74}, "structure": {"cell": {"a": 8.402, "c": 4.527}, "sites": [["Ba", "1a", 0, 0, 0], ["Ag", "1c", "1/3", "2/3", 0], ["Ag", "3k", 0.7894, 0.2106, 0.5], ["Sn", "3j", 0.5311, 0.4689, 0], ["Sn", "3k", 0.1983, 0.8017, 0.5]], "relaxed_in": "r²SCAN", "starting_structure": "a calculated one from the Alexandria database"}, "ground_state": {"method": "r²SCAN", "program": "dft", "energy_above_hull_meV_per_atom": 131, "magnetic_order": "none"}, "notes_on_the_results": {"notes": ["The free electrons' plasma energy is 4.56 eV (4.5 across c and 4.8 along c). With the transitions between bands, the lowest plasmon lies at 11.45 eV, where the mean ε₁ rises through zero and ε₂, with the free electrons' part, is 0.70.", "The mean ε₂ of the transitions between bands is already over 1 at 0.3 eV, the lowest energy that is looked at, so no onset is given. A clear window, in which it stays under 1 just above the plasmon, is looked for only where the plasmon lies under 5 eV.", "At 633 nm, depending on the polarisation, it reflects 74% across c and 71% along c, a contrast of 3 points.", "The absorption of a small sphere of it in water has no strong, clear peak between 0.5 and 5 eV, but rises to 154 μm² per μm³ by 5 eV. The sphere's plasmon needs ε₁ near −3.5 and a small ε₂."]}, "run_times": {"this_property": ["r²SCAN single point with independent-particle optics (11 atoms, 250 k-points, 169 bands, k·p interpolation between the k-points): 3.2 min on 4 vCPUs (Intel Xeon)."]}}